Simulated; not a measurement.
{"material": "amorphous Si₀.₆La₀.₄O₁.₈ on monolayer MoS₂", "family": "amorphous insulators on monolayer channels", "design": {"channel": "MoS2", "host": "Si", "guest": "La", "share": 0.4, "nitrogen": 0}, "what": "one cell of amorphous Si₀.₆La₀.₄O₁.₈", "formula": "La16O72Si24", "method": "Quenched from the melt with the learned potential PET-MAD, which also gave the vibrations, and relaxed with its cell in r²SCAN (our DFT code). The gap with vibrations is from one snapshot, so its difference from the gap at rest is noisy. A gap is at Γ. It passes over one filled level for every 20 anions, and up to as many empty ones that are spread over fewer than ten atoms. The optical permittivity is from r²SCAN in VASP.", "check_against_measurements": {"summary": "This method failed its check, against 20 barriers for holes by photoemission on MoS₂ and WS₂ of one or more layers. A change of insulator was 1.31 eV off (root mean square), where 0.5 was allowed and predicting no change gives 1.28. The values were 1.0 eV off, and the worst, one each of TiO₂ and ZnO, 2.5 eV. Three changes of channel on silica were 0.95 eV off, against 0.57. Six conduction edges by internal photoemission were from 0.4 eV too low to 1.4 eV too high. These figures are from before hydrogen was tethered to the anions in the melt. The channel's gap, which the barrier for electrons subtracts, is unchecked, as are the density, the permittivity and the bonds.", "properties": {}}, "caveats": ["By our own rule, a cell is partly crystallised if its cations' strongest Bragg peak is over half a perfect crystal's. Glassy ones have 0.15 to 0.4 of it, and some lie between.", "The hybrid's gaps of these glasses can miss those of real films by about 2 eV either way. Silica's is 9.9 eV against a measured 8.9 (Afanas'ev and Stesmans, 2000)."], "quench_ps": 14.4, "partly_crystallised": false, "density_g_cm3": 3.9, "optical_permittivity_zz": 2.882, "gap_ev": {"r2scan": 4.808, "hse06": 5.947, "dielectric_dependent_pbe0": 7.607, "dielectric_dependent_pbe0_with_vibrations": 7.479}, "cations": {"La": {"anions_around": 6.812, "median_bond_angstrom": 2.512}, "Si": {"anions_around": 4.0, "median_bond_angstrom": 1.629}}, "largest_force_left_ev_angstrom": 0.045, "structure_from_learned_potential": {"lattice_angstrom": [[11.961, 0.0, 0.0], [0.0, 11.961, 0.0], [0.0, 0.0, 11.961]], "sites_fractional": [["La", 0.1328, 0.0957, 0.2679], ["O", 0.906, 0.8343, 0.0532], ["Si", 0.1308, 0.5396, 0.0077], ["O", 0.4097, 0.9155, 0.47], ["Si", 0.8873, 0.038, 0.665], ["La", 0.5977, 0.7408, 0.2337], ["La", 0.9883, 0.3426, 0.5539], ["O", 0.0825, 0.4426, 0.4322], ["O", 0.3581, 0.6144, 0.4549], ["O", 0.5635, 0.1099, 0.7338], ["O", 0.6136, 0.2244, 0.5246], ["Si", 0.8546, 0.1313, 0.1848], ["Si", 0.5659, 0.1648, 0.8552], ["O", 0.8987, 0.7297, 0.7242], ["O", 0.5189, 0.4963, 0.5611], ["O", 0.058, 0.9511, 0.9544], ["O", 0.3494, 0.87, 0.0129], ["Si", 0.9862, 0.9432, 0.0678], ["O", 0.9107, 0.0121, 0.7966], ["La", 0.3254, 0.3376, 0.7531], ["O", 0.1647, 0.19, 0.0975], ["O", 0.4454, 0.095, 0.3572], ["La", 0.851, 0.9239, 0.3822], ["Si", 0.8037, 0.3785, 0.1625], ["O", 0.7523, 0.618, 0.6061], ["O", 0.4554, 0.6727, 0.9754], ["O", 0.6864, 0.167, 0.9202], ["O", 0.9073, 0.057, 0.0752], ["O", 0.3968, 0.4954, 0.8631], ["O", 0.5193, 0.2961, 0.8474], ["Si", 0.2157, 0.3025, 0.044], ["Si", 0.4085, 0.5679, 0.5796], ["O", 0.1302, 0.9758, 0.7675], ["O", 0.3066, 0.4906, 0.6226], ["O", 0.7616, 0.5807, 0.8304], ["Si", 0.9536, 0.7936, 0.6165], ["La", 0.2646, 0.3681, 0.4494], ["O", 0.0786, 0.9299, 0.1639], ["Si", 0.8293, 0.6102, 0.7186], ["O", 0.0842, 0.8035, 0.6079], ["O", 0.5719, 0.8461, 0.0331], ["O", 0.758, 0.0656, 0.4588], ["Si", 0.8328, 0.7871, 0.1592], ["La", 0.5837, 0.4557, 0.9314], ["O", 0.7512, 0.4059, 0.0365], ["O", 0.9271, 0.3979, 0.8777], ["La", 0.8665, 0.2242, 0.9294], ["Si", 0.2456, 0.9922, 0.7026], ["Si", 0.4126, 0.9585, 0.3426], ["Si", 0.3767, 0.7706, 0.7435], ["O", 0.4868, 0.0925, 0.9417], ["La", 0.2234, 0.7759, 0.165], ["O", 0.8171, 0.5498, 0.4124], ["O", 0.8835, 0.9157, 0.6038], ["Si", 0.351, 0.6088, 0.9143], ["Si", 0.4161, 0.5953, 0.3319], ["La", 0.9995, 0.5838, 0.3105], ["O", 0.4227, 0.6884, 0.647], ["Si", 0.0374, 0.0312, 0.8472], ["O", 0.7129, 0.7543, 0.416], ["O", 0.4677, 0.8287, 0.8259], ["O", 0.0451, 0.1591, 0.8766], ["O", 0.1119, 0.1988, 0.4653], ["O", 0.5075, 0.9124, 0.2594], ["O", 0.3238, 0.0808, 0.762], ["O", 0.934, 0.5176, 0.6992], ["O", 0.3468, 0.2569, 0.5788], ["O", 0.5489, 0.5756, 0.337], ["O", 0.0654, 0.9798, 0.4335], ["O", 0.4777, 0.2962, 0.2559], ["O", 0.256, 0.5924, 0.0108], ["O", 0.8994, 0.474, 0.1745], ["O", 0.7207, 0.3663, 0.2635], ["O", 0.916, 0.7576, 0.2605], ["Si", 0.0166, 0.4564, 0.7957], ["O", 0.2794, 0.2246, 0.311], ["O", 0.2144, 0.0317, 0.5754], ["Si", 0.7396, 0.1766, 0.5317], ["Si", 0.0954, 0.0772, 0.5217], ["O", 0.2968, 0.6943, 0.8234], ["O", 0.7248, 0.1152, 0.1963], ["O", 0.3973, 0.1138, 0.1482], ["O", 0.3181, 0.3525, 0.1166], ["O", 0.7481, 0.882, 0.2061], ["O", 0.1537, 0.7136, 0.3267], ["O", 0.2832, 0.9378, 0.2962], ["O", 0.1004, 0.3807, 0.725], ["O", 0.9329, 0.0963, 0.2864], ["O", 0.5083, 0.464, 0.1046], ["O", 0.391, 0.699, 0.2503], ["La", 0.2242, 0.818, 0.4719], ["Si", 0.4632, 0.8124, 0.9642], ["O", 0.7894, 0.1303, 0.6572], ["O", 0.0734, 0.5514, 0.8816], ["O", 0.8764, 0.2593, 0.136], ["O", 0.8134, 0.2889, 0.5037], ["La", 0.6524, 0.4168, 0.4326], ["O", 0.7602, 0.6813, 0.1156], ["La", 0.8722, 0.5696, 0.0008], ["La", 0.5869, 0.0284, 0.1067], ["Si", 0.7879, 0.6632, 0.4793], ["La", 0.4646, 0.1044, 0.5774], ["O", 0.2676, 0.2651, 0.9256], ["O", 0.91, 0.7298, 0.5016], ["O", 0.3618, 0.4772, 0.284], ["O", 0.128, 0.4072, 0.0346], ["La", 0.3008, 0.0707, 0.9701], ["O", 0.063, 0.6157, 0.0948], ["O", 0.3047, 0.8696, 0.6829], ["Si", 0.3983, 0.1836, 0.2629], ["Si", 0.4231, 0.4011, 0.1836], ["O", 0.9983, 0.1027, 0.6151]]}, "structure_after_r2scan": {"lattice_angstrom": [[11.903, 0.418, -0.411], [0.418, 11.74, -0.272], [-0.411, -0.272, 12.369]], "sites_fractional": [["La", 0.123, 0.0978, 0.2593], ["O", 0.8922, 0.8309, 0.0531], ["Si", 0.1173, 0.5404, 0.9969], ["O", 0.416, 0.926, 0.4706], ["Si", 0.8985, 0.0429, 0.65], ["La", 0.6013, 0.7268, 0.2386], ["La", 0.9663, 0.3777, 0.5294], ["O", 0.0848, 0.4539, 0.4249], ["O", 0.3718, 0.643, 0.4791], ["O", 0.5718, 0.0563, 0.7418], ["O", 0.6058, 0.2228, 0.5185], ["Si", 0.8484, 0.1324, 0.162], ["Si", 0.5667, 0.1385, 0.8472], ["O", 0.9417, 0.7409, 0.7074], ["O", 0.5237, 0.484, 0.547], ["O", 0.0287, 0.9132, 0.9311], ["O", 0.3478, 0.8898, 0.0258], ["Si", 0.9784, 0.9315, 0.0488], ["O", 0.9171, 0.0309, 0.7799], ["La", 0.3106, 0.3404, 0.7589], ["O", 0.1675, 0.1951, 0.0985], ["O", 0.4522, 0.0977, 0.3609], ["La", 0.8668, 0.9249, 0.3753], ["Si", 0.81, 0.3857, 0.1546], ["O", 0.7614, 0.664, 0.6048], ["O", 0.4271, 0.676, 0.0101], ["O", 0.6854, 0.1932, 0.8961], ["O", 0.9023, 0.055, 0.0559], ["O", 0.4172, 0.4824, 0.8836], ["O", 0.4879, 0.258, 0.8204], ["Si", 0.2091, 0.3129, 0.0598], ["Si", 0.4213, 0.5645, 0.5881], ["O", 0.133, 0.9522, 0.7648], ["O", 0.3195, 0.4913, 0.6207], ["O", 0.7954, 0.642, 0.8249], ["Si", 0.9801, 0.7906, 0.5974], ["La", 0.2628, 0.3625, 0.4615], ["O", 0.0836, 0.9295, 0.1382], ["Si", 0.8477, 0.6458, 0.7116], ["O", 0.1087, 0.7972, 0.5812], ["O", 0.5685, 0.8307, 0.0545], ["O", 0.7433, 0.0615, 0.4292], ["Si", 0.8288, 0.7926, 0.1572], ["La", 0.5512, 0.3554, 0.9858], ["O", 0.7488, 0.4059, 0.0298], ["O", 0.9142, 0.3915, 0.8529], ["La", 0.874, 0.2236, 0.9217], ["Si", 0.246, 0.9824, 0.7097], ["Si", 0.4166, 0.9615, 0.3464], ["Si", 0.385, 0.7557, 0.7589], ["O", 0.5097, 0.0931, 0.9542], ["La", 0.2308, 0.7751, 0.1599], ["O", 0.8239, 0.5259, 0.4433], ["O", 0.9055, 0.9177, 0.5865], ["Si", 0.3522, 0.5981, 0.9239], ["Si", 0.4172, 0.6141, 0.3577], ["La", 0.0199, 0.59, 0.2934], ["O", 0.4503, 0.6683, 0.677], ["Si", 0.0422, 0.0094, 0.8448], ["O", 0.7275, 0.7408, 0.3966], ["O", 0.4657, 0.8135, 0.8539], ["O", 0.0699, 0.1297, 0.8986], ["O", 0.1112, 0.2132, 0.4745], ["O", 0.512, 0.9061, 0.2709], ["O", 0.3114, 0.0769, 0.7789], ["O", 0.925, 0.5224, 0.6888], ["O", 0.3401, 0.2487, 0.5951], ["O", 0.5487, 0.5783, 0.3483], ["O", 0.0744, 0.9949, 0.425], ["O", 0.4531, 0.3111, 0.292], ["O", 0.2452, 0.5768, 0.9944], ["O", 0.9036, 0.4787, 0.1703], ["O", 0.7231, 0.3816, 0.2449], ["O", 0.9227, 0.7659, 0.2543], ["Si", 0.0026, 0.4537, 0.7862], ["O", 0.2679, 0.2162, 0.3172], ["O", 0.2134, 0.028, 0.5869], ["Si", 0.7337, 0.1699, 0.5117], ["Si", 0.0999, 0.0895, 0.5218], ["O", 0.3035, 0.68, 0.825], ["O", 0.7157, 0.1405, 0.1514], ["O", 0.4054, 0.1364, 0.1543], ["O", 0.2714, 0.38, 0.1625], ["O", 0.7448, 0.8926, 0.2072], ["O", 0.1607, 0.7219, 0.3118], ["O", 0.2863, 0.9506, 0.2922], ["O", 0.0946, 0.3784, 0.7206], ["O", 0.92, 0.085, 0.2661], ["O", 0.4735, 0.4526, 0.1322], ["O", 0.3897, 0.7196, 0.2802], ["La", 0.238, 0.8278, 0.4606], ["Si", 0.4546, 0.8085, 0.985], ["O", 0.7844, 0.1212, 0.6309], ["O", 0.0501, 0.552, 0.8765], ["O", 0.8862, 0.2599, 0.1315], ["O", 0.8071, 0.277, 0.4856], ["La", 0.6461, 0.4058, 0.4158], ["O", 0.7598, 0.6827, 0.12], ["La", 0.8531, 0.5726, 0.9881], ["La", 0.5816, 0.0166, 0.129], ["Si", 0.7998, 0.6595, 0.4794], ["La", 0.4755, 0.1014, 0.5853], ["O", 0.2933, 0.2877, 0.9622], ["O", 0.9262, 0.7179, 0.4903], ["O", 0.3461, 0.5042, 0.3134], ["O", 0.108, 0.4063, 0.02], ["La", 0.303, 0.0843, 0.972], ["O", 0.0589, 0.623, 0.086], ["O", 0.3188, 0.8591, 0.6898], ["Si", 0.3918, 0.1881, 0.275], ["Si", 0.3913, 0.4154, 0.2162], ["O", 0.0008, 0.1103, 0.6075]]}, "run_times": ["r²SCAN and HSE06 on the channel in our DFT code, 2 runs (3 to 12 atoms): 8 to 30 s each on 16 vCPUs (AMD EPYC, Intel Xeon).", "melt, quench and vibrations of the glass with PET-MAD, 6 runs (112 atoms): 1,949 to 2,708 s each on 4 vCPUs (AMD EPYC).", "r²SCAN relaxation of the glass in our DFT code, 6 runs (112 atoms): 209 to 543 s each on 16 vCPUs (AMD EPYC).", "levels of the glass in our DFT code, once with HSE06 and twice with dielectric-dependent PBE0, 6 runs (112 atoms): 307 to 638 s each on 16 vCPUs (AMD EPYC).", "melt and quench of the film with PET-MAD, 16 runs (124 atoms): 899 to 2,274 s each on 4 vCPUs (AMD EPYC, Intel Xeon).", "relaxation of the sheet on the film with PET-MAD and D3, 16 runs (160 atoms): 466 to 1,308 s each on 4 vCPUs (AMD EPYC).", "r²SCAN+rVV10 relaxation of the stack in our DFT code, 16 runs (160 atoms): 60 to 204 s each on 16 vCPUs (AMD EPYC, Intel Xeon)."]}